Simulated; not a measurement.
{"formula": "YNi2B2C", "space_group": "I4/mmm", "property": "relaxed structure and ground state", "method": {"name": "LDA", "program": "dft", "in_general": "The crystal is relaxed with density functional theory in a plane-wave PAW code, using LDA, the local density approximation, with spin. DFT starts from a learned potential's guess (PET-MAD or PET-OMat) where that lies near the starting structure, and from the starting structure too where the guess goes far. A few collinear magnetic orders are tried wherever a moment survives, and the relaxation keeps the starting symmetry unless such an order lowers it. All this is at 0 K, for perfectly ordered crystals, without zero-point energy, spin–orbit coupling, a Hubbard U or long-range dispersion forces.", "caveats": ["Its PAW files were made for PBE, and in tests two programs' LDA formation energies typically differed by 0.01 eV per atom, and by 0.02 in oxides."]}, "values": {"volume_Å3_per_atom": 10.27, "density_g_per_cm3": 6.46, "formation_energy_eV_per_atom": -0.583, "band_gap_eV": 0.0, "magnetic_order": "none"}, "structure": {"cell": {"a": 3.474, "c": 10.211}, "sites": [["Y", "2a", 0, 0, 0], ["Ni", "4d", 0, 0.5, 0.25], ["B", "4e", 0, 0, 0.3549], ["C", "2b", 0, 0, 0.5]], "relaxed_in": "LDA", "starting_structure": "a calculated one from the Materials Project", "before_relaxation": {"space_group": "I4/mmm", "cell": {"a": 3.549, "c": 10.373}, "sites": [["Y", "2a", 0, 0, 0], ["Ni", "4d", 0, 0.5, 0.25], ["B", "4e", 0, 0, 0.3561], ["C", "2b", 0, 0, 0.5]]}}, "notes_on_the_results": {"notes": ["Relaxed YNi₂B₂C: space group I4/mmm, 6 atoms in the primitive cell, 10.27 Å³ per atom, 6.46 g/cm³", "Neighbours: Y has 4 C at 2.46 Å, 8 B at 2.87 Å, 8 Ni at 3.09 Å and 4 Y at 3.47 Å [2 more B at 3.62 Å]. Ni has 4 B at 2.04 Å, 4 Ni at 2.46 Å and 4 Y at 3.09 Å [NiB₄ tetrahedron, angles 106 to 117°]. B has 1 C at 1.48 Å and 4 Ni at 2.04 Å. C has 2 B at 1.48 Å (180° apart) and 4 Y at 2.46 Å.", "Formation energy: −0.583 eV per atom, from hcp Y (space group P6_3/mmc), ferromagnetic fcc Ni (space group Fm-3m), α-rhombohedral B (space group R-3m) and graphite (space group P6_3/mmc).", "Magnetism: no moments. No lower state came from starting with parallel spins.", "Band gap (LDA): none, so it is a metal. The density of states at the Fermi level, averaged over about 0.1 eV, is 0.50 per eV per atom."]}, "run_times": {"this_calculation": ["LDA single point, 5 runs (6 atoms): from 2 s (512 k-points, light settings) to 6 s (512 k-points, spin-polarised, light settings) on 4 vCPUs, summing to 20 s.", "LDA relaxation (6 atoms, 800 k-points, 7 steps): 26 s on 4 vCPUs (Intel Xeon).", "LDA single point with band energies (6 atoms, 800 k-points, bands at 348 k-points): 6 s on 4 vCPUs (AMD EPYC).", "Together these used 3.5 vCPU-minutes."]}}